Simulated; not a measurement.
{"series": "The Rh–Ti system (further candidates)", "what_changes": "the structure, and the share of Ti where the formulas differ", "about": "These values are gathered from the members' own records, and the series may have further members that aren't given here. A pair of members is compared in the methods that have both. The methods disagree on it if two put it in opposite orders, each by more than any stated margin, and it's otherwise too close to tell if one is within that margin. Signs are counted likewise. A percentage is null where the mean size is within the margin. Agreement between methods doesn't show that they're right.", "quantities": [{"quantity": "the mean ρλ at 295 K, in 1e-16 Ω m²", "methods_and_checks": ["Plane-wave PAW DFT in our DFT code, on perfect crystals, each at its functional's own 0 K lattice."], "members": [{"member": "TiRh3 (space group Pm-3m)", "r²SCAN": 7.11, "PBEsol": 6.87, "RPBE": 7.13, "r²SCAN with spin–orbit coupling": 7.15, "LAK": 7.27, "TASK": 6.93, "HSE06": 7.84}, {"member": "TiRh (space group Pm-3m)", "note": "In r²SCAN, PBEsol, RPBE and r²SCAN with spin–orbit coupling the program warned that its phonons hadn't converged with their meshes. Its lattice has imaginary harmonic phonons at 295 K in r²SCAN, PBEsol, RPBE and r²SCAN with spin–orbit coupling, of up to 12i meV. Whether the real crystal keeps this structure wasn't calculated. In HSE06 the program warned of a possible lower state, with a gap or unpaired spins, though true metals can get that warning too. A search of the primitive cell found one 25 meV an atom lower, with moments of up to 0.53 µB. All other HSE06 values here are of the higher state. In HSE06 the lower one's mean ρλ is 8.56e-16 Ω m², or 1.53 times the higher one's. Hybrids tend to overstate metals' magnetism, and no finer mesh was tried, so the real crystal may have no such state.", "r²SCAN": 5.36, "PBEsol": 5.25, "RPBE": 5.51, "r²SCAN with spin–orbit coupling": 5.5, "LAK": 5.42, "TASK": 5.36, "HSE06": 5.61}, {"member": "Ti2Rh (space group I4/mmm)", "note": "There's no value in r²SCAN in VASP. It stopped with an error.", "r²SCAN": 15.0, "PBEsol": 14.3, "RPBE": 15.2, "r²SCAN with spin–orbit coupling": 15.0, "LAK": 15.4, "TASK": 14.9, "HSE06": 15.6}], "agreement": {"margin": 0.05, "all methods": {"on_each_member's_sign": {"agree": 3, "disagree": 0}, "on_each_pair's_order": {"agree": 3, "disagree": 0}}, "PBEsol against r²SCAN": {"on_each_member's_sign": {"agree": 3, "disagree": 0}, "on_each_pair's_order": {"agree": 3, "disagree": 0}, "mean_difference": -0.35, "mean_absolute_difference_as_percent_of_the_mean_size": 3.8, "mean_absolute_difference_in_changes_between_members_as_percent_of_their_mean_size": 6.1}, "RPBE against r²SCAN": {"on_each_member's_sign": {"agree": 3, "disagree": 0}, "on_each_pair's_order": {"agree": 3, "disagree": 0}, "mean_difference": 0.123, "mean_absolute_difference_as_percent_of_the_mean_size": 1.3, "mean_absolute_difference_in_changes_between_members_as_percent_of_their_mean_size": 1.9}, "r²SCAN with spin–orbit coupling against r²SCAN": {"on_each_member's_sign": {"agree": 3, "disagree": 0}, "on_each_pair's_order": {"agree": 3, "disagree": 0}, "mean_difference": 0.06, "mean_absolute_difference_as_percent_of_the_mean_size": 0.7, "mean_absolute_difference_in_changes_between_members_as_percent_of_their_mean_size": 1.5}, "LAK against r²SCAN": {"on_each_member's_sign": {"agree": 3, "disagree": 0}, "on_each_pair's_order": {"agree": 3, "disagree": 0}, "mean_difference": 0.207, "mean_absolute_difference_as_percent_of_the_mean_size": 2.3, "mean_absolute_difference_in_changes_between_members_as_percent_of_their_mean_size": 3.5}, "TASK against r²SCAN": {"on_each_member's_sign": {"agree": 3, "disagree": 0}, "on_each_pair's_order": {"agree": 3, "disagree": 0}, "mean_difference": -0.0933, "mean_absolute_difference_as_percent_of_the_mean_size": 1.0, "mean_absolute_difference_in_changes_between_members_as_percent_of_their_mean_size": 1.9}, "HSE06 against r²SCAN": {"on_each_member's_sign": {"agree": 3, "disagree": 0}, "on_each_pair's_order": {"agree": 3, "disagree": 0}, "mean_difference": 0.527, "mean_absolute_difference_as_percent_of_the_mean_size": 5.8, "mean_absolute_difference_in_changes_between_members_as_percent_of_their_mean_size": 5.0}}}, {"quantity": "the bulk's mean phonon-limited resistivity at 295 K, in µΩ cm", "methods_and_checks": ["Plane-wave PAW DFT in our DFT code, on perfect crystals, each at its functional's own 0 K lattice. The linearised Boltzmann equation was solved with harmonic phonons and their couplings from density-functional perturbation theory. It leaves out thermal expansion, anharmonicity, defects, and scattering by other electrons or by spins. A mean resistivity is that of the mean conductivity. A mean free path is the Fermi surface's ρλ over the resistivity, unless it's weighted by the current. This method missed its lab check. At room temperature the main method differed from the measured phonon-limited resistivities of 10 compounds by a factor of 1.6 on average (7 too low). Studies of one compound can differ by 70%. It differed from 16 less certain values, most of which include defects' resistance, by a factor of 1.9 on average (15 too low)."], "members": [{"member": "TiRh3 (space group Pm-3m)", "r²SCAN": 11.9, "PBEsol": 11.2, "RPBE": 13.8, "r²SCAN with spin–orbit coupling": 12.3}, {"member": "TiRh (space group Pm-3m)", "note": "In r²SCAN, PBEsol, RPBE and r²SCAN with spin–orbit coupling the program warned that its phonons hadn't converged with their meshes. Its lattice has imaginary harmonic phonons at 295 K in r²SCAN, PBEsol, RPBE and r²SCAN with spin–orbit coupling, of up to 12i meV. Whether the real crystal keeps this structure wasn't calculated."}, {"member": "Ti2Rh (space group I4/mmm)", "r²SCAN": 9.63, "PBEsol": 9.5, "RPBE": 11.3, "r²SCAN with spin–orbit coupling": 9.7}], "agreement": {"margin": 0.05, "all methods": {"on_each_member's_sign": {"agree": 2, "disagree": 0}, "on_each_pair's_order": {"agree": 1, "disagree": 0}}, "PBEsol against r²SCAN": {"on_each_member's_sign": {"agree": 2, "disagree": 0}, "on_each_pair's_order": {"agree": 1, "disagree": 0}, "mean_difference": -0.415, "mean_absolute_difference_as_percent_of_the_mean_size": 3.9, "mean_absolute_difference_in_changes_between_members_as_percent_of_their_mean_size": 25.1}, "RPBE against r²SCAN": {"on_each_member's_sign": {"agree": 2, "disagree": 0}, "on_each_pair's_order": {"agree": 1, "disagree": 0}, "mean_difference": 1.79, "mean_absolute_difference_as_percent_of_the_mean_size": 16.6, "mean_absolute_difference_in_changes_between_members_as_percent_of_their_mean_size": 10.1}, "r²SCAN with spin–orbit coupling against r²SCAN": {"on_each_member's_sign": {"agree": 2, "disagree": 0}, "on_each_pair's_order": {"agree": 1, "disagree": 0}, "mean_difference": 0.235, "mean_absolute_difference_as_percent_of_the_mean_size": 2.2, "mean_absolute_difference_in_changes_between_members_as_percent_of_their_mean_size": 14.5}}}, {"quantity": "the mean resistivity of a 10 nm square line with diffuse walls at 295 K, in µΩ cm", "methods_and_checks": ["Plane-wave PAW DFT in our DFT code, on perfect crystals, each at its functional's own 0 K lattice. Each film or square line is a flawless single crystal at 295 K, with the bulk's bands, and with walls that are assumed to scatter every electron diffusely. Grain boundaries, liners, surface states and confinement are left out, so the narrowest widths only show that model's limit. It's solved in the relaxation-time approximation, in which each state takes the transport time of the nearest patch of the Fermi surface in the bulk's full Boltzmann solution for scattering by phonons. A mean is over 192 evenly spread orientations, as for long grains in series. This model passed its lab check on elemental metals' films. With diffuse faces the main method differed from 16 measured rises in resistivity of thin single-crystal films, of 6 elemental metals and nearly all from one laboratory, by 39% on average (12 too low), where our limit for passing is 50%, and gave about half of the one magnet's. It differed from 12 less certain values by a factor of 1.5 on average. An earlier study of this model missed a stricter limit on more films. Lines are unchecked. No compound has a firm check."], "members": [{"member": "TiRh3 (space group Pm-3m)", "r²SCAN": 19.2, "PBEsol": 18.2, "RPBE": 21.1, "r²SCAN with spin–orbit coupling": 19.6}, {"member": "Ti2Rh (space group I4/mmm)", "r²SCAN": 26.0, "PBEsol": 24.8, "RPBE": 27.7, "r²SCAN with spin–orbit coupling": 26.2}], "agreement": {"margin": 0.2, "all methods": {"on_each_member's_sign": {"agree": 2, "disagree": 0}, "on_each_pair's_order": {"agree": 1, "disagree": 0}}, "PBEsol against r²SCAN": {"on_each_member's_sign": {"agree": 2, "disagree": 0}, "on_each_pair's_order": {"agree": 1, "disagree": 0}, "mean_difference": -1.1, "mean_absolute_difference_as_percent_of_the_mean_size": 4.9, "mean_absolute_difference_in_changes_between_members_as_percent_of_their_mean_size": 2.9}, "RPBE against r²SCAN": {"on_each_member's_sign": {"agree": 2, "disagree": 0}, "on_each_pair's_order": {"agree": 1, "disagree": 0}, "mean_difference": 1.8, "mean_absolute_difference_as_percent_of_the_mean_size": 8.0, "mean_absolute_difference_in_changes_between_members_as_percent_of_their_mean_size": 2.9}, "r²SCAN with spin–orbit coupling against r²SCAN": {"on_each_member's_sign": {"agree": 2, "disagree": 0}, "on_each_pair's_order": {"agree": 1, "disagree": 0}, "mean_difference": 0.3, "mean_absolute_difference_as_percent_of_the_mean_size": 1.3, "mean_absolute_difference_in_changes_between_members_as_percent_of_their_mean_size": 2.9}}}]}